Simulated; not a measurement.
{"formula": "Ba2HfTiS6", "space_group": "R-3m", "property": "Bader charges", "method": {"name": "r²SCAN, with Bader's analysis of the density", "program": "our DFT code", "known_error": "In our tests on over 100 crystals, our DFT code's and VASP's mean charges of an element differed by 0.01 e in the median, and by about 0.3 e at most, in perchlorates, where our DFT code's match a calculation with all the electrons."}, "notes": ["A Bader charge is not an oxidation state: in a salt it's usually smaller, and in an alloy it also counts how the atoms share the space.", "Our own script averages the atoms' charges, and gives any maximum of the density on a bond between two like atoms of a non-metal or metalloid to those atoms.", "The values leave out spin–orbit coupling."], "caution": "The crystal's structure or ground state is in some doubt; see the notes after the results.", "values": {"mean_charges_e": {"Ba": 1.58, "Hf": 2.21, "Ti": 1.89, "S": -1.21}, "mean_basin_volumes_Å3": {"Ba": 27.2, "Hf": 11.8, "Ti": 8.6, "S": 27.8}}, "structure": {"cell": {"a": 6.917, "c": 34.956}, "sites": [["Ba", "6c", 0, 0, 0.1266], ["Ba", "6c", 0, 0, 0.2915], ["Hf", "6c", 0, 0, 0.4128], ["Ti", "3a", 0, 0, 0], ["Ti", "3b", 0, 0, 0.5], ["S", "18h", 0.1625, 0.8375, 0.0399], ["S", "18h", 0.1643, 0.8357, 0.4585]], "relaxed_in": "r²SCAN", "starting_structure": "a calculated one from the Alexandria database"}, "ground_state": {"method": "r²SCAN", "program": "our DFT code", "energy_above_hull_meV_per_atom": 36, "magnetic_order": "none"}, "notes_on_the_results": {"notes": ["The remaining notes are on the crystal's structure and ground state.", "In r²SCAN, a gap as narrow as this crystal's is often half the real one, or less."]}, "run_times": {"this_property": ["Our DFT code, r²SCAN single point with Bader charges (20 atoms, 108 k-points): 36 s on 4 vCPUs (AMD EPYC)."]}}